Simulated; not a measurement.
{"formula": "ZnF2", "space_group": "P4_2/mnm", "property": "the elastic constants, and the bulk, shear and Young's moduli", "method": {"name": "small strains, starting from the crystal as relaxed in OFR2", "program": "VASP 6.6.1", "run_in": "OFR2", "as_run": ["VASP strained the relaxed crystal, in OFR2."], "in_general": "The cell is strained slightly along each independent direction, its atoms are relaxed, and the elastic constants are read from the stresses, in the ground state's own method and magnetic order. The moduli are Hill's means for a dense polycrystal at 0 K. They say how a perfect crystal gives at first, and nothing of when it yields or breaks. Our DFT code, VASP or ABINIT gives the forces and stresses, and our own scripts fit the constants to them. Outside our DFT code they also relax the atoms, and they correct VASP's stress for its cutoff."}, "notes": ["VASP strained the relaxed crystal, in OFR2."], "caution": "Some of these results are doubtful; see the notes after them.", "structure": {"cell": {"a": 4.697, "c": 3.124}, "sites": [["Zn", "2a", 0, 0, 0], ["F", "4f", 0.3034, 0.3034, 0]], "relaxed_in": "OFR2", "starting_structure": "a measured one from the Crystallography Open Database"}, "values": {"bulk_modulus_in_GPa": 116, "shear_modulus_in_GPa": 29, "Young's_modulus_in_GPa": 81}, "notes_on_the_results": {"notes": ["Elastic constants in GPa (atoms relaxed under strains of about 1%, x along a and y in the plane of a and b): C₁₁ = 122, C₁₂ = 109, C₁₃ = 99.6, C₃₃ = 200, C₄₄ = 34.2, C₆₆ = 83.0.", "A polycrystal, by Hill's mean: bulk modulus 116 GPa, shear modulus 29.4 GPa, Young's modulus 81.3 GPa, Poisson's ratio 0.38. The crystal is so anisotropic that the mean is only a rough guide, since Reuss's and Voigt's bounds put the shear modulus between 19.5 and 39.3 GPa."]}, "run_times": {"this_calculation": ["The learned potential PET-OMat, finite-difference Hessian to precondition DFT's relaxation, 5 runs (6 atoms): 8 to 9 s each on 4 vCPUs (AMD EPYC), summing to 43 s.", "VASP, OFR2 relaxation in a fixed cell for the elastic constants, 4 runs (6 atoms, 250 k-points): from 70 s (3 steps) to 3.7 min (6 steps) on 16 vCPUs (AMD EPYC), summing to 8.5 min.", "VASP, OFR2 relaxation in a fixed cell for the elastic constants (6 atoms, 250 k-points, 2 steps): 68 s on 4 vCPUs (Intel Xeon).", "Together these used 2.4 vCPU-hours."]}}